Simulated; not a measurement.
{"formula": "Na2MgSiO4", "space_group": "Pc", "property": "band gap", "method": {"name": "HSE06, without phonons or spin–orbit coupling, but for the values that name the coupling", "program": "dft"}, "notes": ["Coordinates of k are in the reciprocal axes of the conventional cell."], "values": {"band_gap_eV": 5.64, "gap_type": "indirect", "valence_top_at": "zone-boundary point k = (0.5, 0, 0)", "conduction_bottom_at": "Γ", "least_direct_gap_eV": 5.75, "least_direct_gap_at": "Γ", "band_gap_with_spin_orbit_eV": 5.64}, "structure": {"cell": {"a": 5.246, "b": 5.491, "c": 8.725, "beta": 126.8}, "sites": [["Na", "2a", 0, 0.1702, 0], ["Na", "2a", 0.2516, 0.3161, 0.7553], ["Mg", "2a", 0.735, 0.3147, 0.2494], ["Si", "2a", 0.483, 0.1864, 0.502], ["O", "2a", 0.1458, 0.2122, 0.4729], ["O", "2a", 0.4328, 0.2893, 0.3095], ["O", "2a", 0.5873, 0.1016, 0.0321], ["O", "2a", 0.7544, 0.3436, 0.6928]], "relaxed_in": "r²SCAN", "starting_structure": "a measured one from the Crystallography Open Database"}, "ground_state": {"method": "r²SCAN", "program": "dft", "energy_above_hull_meV_per_atom": 0, "band_gap_eV": 4.56, "magnetic_order": "none"}, "notes_on_the_results": {"notes": ["Spin–orbit coupling doesn't change the gap in r²SCAN on this structure, and so is taken not to change HSE06's."], "on_the_method": {"known_error": "In our tests on crystals other than halides to which it gave 4 to 6 eV, HSE06 missed 14 measured band gaps by 0.4 eV on average, nearly always too narrow, and 28 edges of absorption by as much, either way."}}, "run_times": {"this_property": ["HSE06 single point with band energies (16 atoms, 36 k-points, bands at 6 k-points): 26 s on 16 vCPUs (AMD EPYC).", "r²SCAN+SOC single point with band energies (16 atoms, 54 k-points, with a search for the band edges over many further k-points): 33 s on 16 vCPUs (AMD EPYC).", "Together these used 16 vCPU-minutes.", "Of these, the runs added for a study of the band edges with spin–orbit coupling (methods run: r²SCAN+SOC) used 8.8 vCPU-minutes.", "A calculation may also rest on runs that weren't added for it."]}}